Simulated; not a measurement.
{"formula": "BaInGaF6", "space_group": "P3m1", "property": "point defect", "of": {"defect": "interstitial H"}, "method": {"name": "r²SCAN supercell at one k-point, searched from several starting structures in PBEsol, corrected for its size, and set against HSE06's band edges", "program": "VASP 6.6.1, with our DFT code for the band edges and the permittivity, and pydefect 0.10.1 for the correction", "known_error": "Hydrogen's levels were 0.07 eV from measured ones on average in eight semiconductors, though in wide gaps it came out deep where a shallow state is also seen; formation energies were 0.5 eV off for Schottky and Frenkel pairs, nearly all in halides, and a like calculation of neutral oxygen vacancies was 0.8 eV off."}, "notes": ["Charges from +1 to −1 were calculated, in a supercell of 54 atoms whose images lie 9.9 Å apart. There, at one mean-value k-point, away from Γ, VASP relaxed 13 defect structures with PBEsol, and then, with r²SCAN, the best at each charge that the defect held. A relaxation stops, often at its first step in the second functional, once it is predicted to gain under 4 meV more in the first or 8 meV in the second, and that gain is counted. One that runs out of steps may have up to 50 meV left. The size correction (after Kumagai and Oba) uses a static permittivity of 19 to 29 by axis.", "Only its likeliest places were calculated, so a lower one may have been missed. Only the nearest neighbours are listed, so longer bonds may be left out. HSE06 often makes so wide a gap too narrow, by a few tenths of an eV or, in the widest, by over 2 eV, so levels may lie further from one edge or both than is given, and one just inside the true gap may be missed. The edges' error also passes into the formation energies of charged states, and of those with a shallow or localised carrier.", "The remaining notes are on the crystal's structure and ground state.", "The gap of a halide in r²SCAN is typically 25 to 35% too narrow, by our tests."], "caution": "Some of these results are doubtful; see the notes after them.", "values": {"host_band_gap_eV": 4.81, "stable_charges": [1, -1], "transition_levels": [{"charges": "+1/-1", "above_valence_band_eV": 2.23, "below_conduction_band_eV": 2.58}], "formation_energy_with_fermi_level_at_valence_band_top_eV": {"+1": 0.01, "0": 3.12, "-1": 4.48}, "formation_energy_with_fermi_level_in_mid_gap_eV": 2.08, "growth_for_these_energies": {"favours_the_defect": "most", "chemical_potentials_from_elements_at_0_K_eV": {"H": -0.71}, "in_equilibrium_with": ["H₂ gas at 1000 K and 1 bar"]}}, "structure": {"cell": {"a": 5.736, "c": 4.709}, "sites": [["Ba", "1a", 0, 0, 0], ["In", "1b", "1/3", "2/3", 0.4682], ["Ga", "1c", "2/3", "1/3", 0.6732], ["F", "3d", 0.5093, 0.4907, 0.9032], ["F", "3d", 0.8302, 0.1698, 0.4653]], "relaxed_in": "r²SCAN", "starting_structure": "a calculated one from the Alexandria database"}, "ground_state": {"method": "r²SCAN", "program": "our DFT code", "energy_above_hull_meV_per_atom": 43, "magnetic_order": "none"}, "notes_on_the_results": {"notes": ["Aligned by the mean electrostatic potential, HSE06's valence-band top lies 0.38 eV below r²SCAN's, and its conduction-band bottom 0.28 eV above r²SCAN's, whose gap is 4.15 eV with the supercell's settings. Unless it is said below, a deep level stays put while those edges move, so its depth changes by that edge's shift.", "The level (+1/−1) takes more than one electron at once (negative U), and there the charge 0 lies 0.87 eV higher.", "At a charge of +1, it has 2 F at 1.12 to 1.17 Å. At a charge of −1, it has 1 Ga at 1.52 Å.", "Not every starting structure settled in the search for a distortion that traps a hole at a charge of −1, so a lower state at a charge of 0 may have been missed.", "These further numbers aren't settled. At a charge of 0 the search for a trapped hole found one that is bound by 2.18 eV, but without the hole that structure relaxes in PBEsol to 0.10 eV below the counted one at −1. The distortion that traps the hole costs 1.64 eV, so that its light would peak at 0.99 eV.", "H₂ is taken as no richer than at 1000 K and 1 bar, and all else is at 0 K. Steam and hydrogen's other gaseous compounds are counted only as solids at 0 K, so in a crystal that hydrogen reduces easily the true formation energy is higher. With the Fermi level less than 0.33 eV below the conduction-band bottom its energy is below zero, so it would form until it had pushed the Fermi level back."]}, "run_times": {"this_property": ["Our DFT code, r²SCAN single point (9 atoms, 80 k-points): 8 s on 4 vCPUs (Intel Xeon).", "Our DFT code, HSE06 single point (9 atoms, 48 k-points): 15 s on 16 vCPUs (Intel Xeon).", "Our DFT code, r²SCAN single point with band energies (9 atoms, 150 k-points, bands at 4 k-points): 9 s on 4 vCPUs (Intel Xeon).", "Our DFT code, r²SCAN DFPT Γ-point phonons, permittivity and Born charges with their ground state (9 atoms, 80 k-points, further k-points of its own for the field's response): 34 s on 16 vCPUs (Intel Xeon).", "pydefect, finite-size charge corrections, 22 runs: 2 to 3 s each on 4 vCPUs (AMD EPYC), summing to 47 s.", "Its runs, timed or not, include those on the perfect crystal, and any on an element, but not those behind its hull of competing phases."]}}